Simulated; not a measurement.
{"formula": "YRu2Zn2B", "space_group": "P4/mmm", "property": "Mössbauer parameters", "of": {"nucleus": "99Ru"}, "method": {"name": "r²SCAN", "program": "dft", "known_error": "In our tests its isomer shifts missed 11 measured ones by 0.06 mm/s on average, of a range of 1.9."}, "notes": ["The parameters are for atoms at rest. Velocities are for the γ ray of 89.4 keV. The coupling is eQVzz, for the excited level's tabulated quadrupole moment Q of +231 mb (Stone, IAEA, INDC(NDS)-0833, 2021).", "The isomer shift is against Ru metal, from the density at the nucleus by a straight line that is fitted to the measured shifts of 11 sites. Four of those are complex ions, which we calculated in salts of our own choice. We haven't compared this nucleus's calculated couplings with measured ones."], "values": {"sites": {"Ru": {"isomer_shift_mm_per_s": -0.32, "quadrupole_coupling_mm_per_s": 0.93, "Vzz_1e21_V_per_m2": 12.0, "asymmetry": 0.46, "Vzz_axis": "along c"}}}, "structure": {"cell": {"a": 4.176, "c": 5.296}, "sites": [["Y", "1a", 0, 0, 0], ["Ru", "2e", 0, 0.5, 0.5], ["Zn", "2h", 0.5, 0.5, 0.2289], ["B", "1b", 0, 0, 0.5]], "relaxed_in": "r²SCAN", "starting_structure": "a calculated one from the Alexandria database"}, "ground_state": {"method": "r²SCAN", "program": "dft", "energy_above_hull_meV_per_atom": 0, "magnetic_order": "none"}, "notes_on_the_results": {"notes": ["By Löwdin's projections, Ru's d orbitals hold 7.58 electrons, and dxy + dx²−y² − (dxz + dyz)/2 − dz² is −0.21, with z along the axis of Vzz. These counts move charge from anions to cations, so they compare only between sites with like neighbours, and to about 0.03 electron. A positive imbalance makes Vzz more positive, but uneven p orbitals, which aren't counted, often outweigh it."]}, "run_times": {"this_property": ["r²SCAN single point with electric field gradients (6 atoms, 4,312 k-points): 12 s on 16 vCPUs (AMD EPYC).", "r²SCAN single point with electric field gradients (6 atoms, 1,936 k-points): 18 s on 4 vCPUs (AMD EPYC).", "r²SCAN single point (6 atoms, 972 k-points): 13 s on 4 vCPUs (AMD EPYC).", "Together these used 5.3 vCPU-minutes."]}}